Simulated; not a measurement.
{"formula": "Y2CoSi3", "space_group": "P6/mmm", "property": "Bader charges", "method": {"name": "r²SCAN, with Bader's analysis of the density", "program": "our DFT code", "known_error": "In our tests on over 100 crystals, our DFT code's and VASP's mean charges of an element differed by 0.01 e in the median, and by about 0.3 e at most, in perchlorates, where our DFT code's match a calculation with all the electrons."}, "notes": ["Sites are numbered by element in the order of the structure's list, and are given only where an element's atoms differ by 0.05 e or more.", "A Bader charge is not an oxidation state: in a salt it's usually smaller, and in an alloy it also counts how the atoms share the space.", "Our own script averages the atoms' charges, and gives any maximum of the density on a bond between two like atoms of a non-metal or metalloid to those atoms.", "Electrons between the atoms, as in an electride, count as an atom's unless the density has a maximum there.", "The remaining notes are on the crystal's structure and ground state.", "r²SCAN puts the magnetic metals Cr, Fe and Co too low in energy beside many of their compounds, so one that has been made can seem unstable, most of all where that element is among its competing phases."], "structure": {"cell": {"a": 7.932, "c": 4.048}, "sites": [["Y", "1a", 0, 0, 0], ["Y", "3f", 0.5, 0, 0], ["Co", "2d", "1/3", "2/3", 0.5], ["Si", "6m", 0.1723, 0.3446, 0.5]], "relaxed_in": "r²SCAN", "starting_structure": "a guess, made by putting other elements into another crystal's structure, and relaxing or resizing it with learned potentials"}, "values": {"mean_charges_e": {"Y": 1.7, "Co": -1.01, "Si": -0.8}, "charges_of_unlike_sites_e": {"Y1": 1.65, "Y2": 1.72}, "mean_basin_volumes_Å3": {"Y": 15.2, "Co": 18.1, "Si": 20.6}}, "ground_state": {"method": "r²SCAN", "program": "our DFT code", "energy_above_hull_meV_per_atom": 23, "magnetic_order": "none"}, "run_times": {"this_property": ["Our DFT code, r²SCAN single point with Bader charges (12 atoms, 588 k-points): 40 s on 4 vCPUs (Intel Xeon)."]}}